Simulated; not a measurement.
{"formula": "KAlBr6", "space_group": "P1", "property": "electric field gradients and quadrupole couplings", "method": {"name": "r²SCAN+rVV10", "program": "dft", "known_error": "In our tests on 74 crystals, 83 quadrupole couplings of various elements lay typically 10% from the measured ones, and within 25% four times in five, though small ones can be far off."}, "notes": ["The gradients are for atoms at rest. Vzz is the tensor's principal value of largest size. A coupling is the size of eQVzz/h, for the isotope's tabulated quadrupole moment Q (Stone, IAEA, INDC(NDS)-0833, 2021). A site's number counts its element's sites in the structure's order.", "The remaining notes are on the crystal's structure and ground state.", "The gap of a halide in r²SCAN+rVV10 is typically 25 to 35% too narrow, by our tests."], "caution": "Some of these results are doubtful; see the notes after them.", "values": {"sites": {"K": {"Vzz_1e21_V_per_m2": 0.68, "asymmetry": 0.83, "isotope": "39K", "quadrupole_coupling_size_MHz": 0.991, "highest_NQR_line_MHz": 0.549}, "Al": {"Vzz_1e21_V_per_m2": 0.93, "asymmetry": 0.67, "isotope": "27Al", "quadrupole_coupling_size_MHz": 3.3, "highest_NQR_line_MHz": 0.923}, "Br1": {"Vzz_1e21_V_per_m2": 27.5, "asymmetry": 0.13, "Vzz_axis": "towards a neighbouring Al", "isotope": "79Br", "quadrupole_coupling_size_MHz": 205, "highest_NQR_line_MHz": 103}, "Br2": {"Vzz_1e21_V_per_m2": 107, "asymmetry": 0.04, "Vzz_axis": "towards a neighbouring Br", "isotope": "79Br", "quadrupole_coupling_size_MHz": 801, "highest_NQR_line_MHz": 401}, "Br3": {"Vzz_1e21_V_per_m2": 27.2, "asymmetry": 0.25, "Vzz_axis": "towards a neighbouring Al", "isotope": "79Br", "quadrupole_coupling_size_MHz": 203, "highest_NQR_line_MHz": 103}, "Br4": {"Vzz_1e21_V_per_m2": 88.5, "asymmetry": 0.09, "Vzz_axis": "towards a neighbouring Br", "isotope": "79Br", "quadrupole_coupling_size_MHz": 660, "highest_NQR_line_MHz": 331}, "Br5": {"Vzz_1e21_V_per_m2": 28.4, "asymmetry": 0.24, "Vzz_axis": "towards a neighbouring Al", "isotope": "79Br", "quadrupole_coupling_size_MHz": 212, "highest_NQR_line_MHz": 107}, "Br6": {"Vzz_1e21_V_per_m2": -21.8, "asymmetry": 0.63, "Vzz_axis": "at 90° to its shortest bond (to Al)", "isotope": "79Br", "quadrupole_coupling_size_MHz": 163, "highest_NQR_line_MHz": 86.8}}}, "structure": {"cell": {"a": 5.712, "b": 6.864, "c": 7.698, "alpha": 82.97, "beta": 105.21, "gamma": 112.84}, "sites": [["K", "1a", 0, 0, 0], ["Al", "1a", 0.1418, 0.9345, 0.5339], ["Br", "1a", 0.2703, 0.7763, 0.3514], ["Br", "1a", 0.2184, 0.5408, 0.9131], ["Br", "1a", 0.4754, 0.1104, 0.7721], ["Br", "1a", 0.5795, 0.4945, 0.1288], ["Br", "1a", 0.9658, 1.1703, 0.3745], ["Br", "1a", 0.8246, 0.6666, 0.6621]], "relaxed_in": "r²SCAN+rVV10", "starting_structure": "a calculated one from the Open Quantum Materials Database"}, "ground_state": {"method": "r²SCAN+rVV10", "program": "dft", "energy_above_hull_meV_per_atom": 31, "magnetic_order": "none"}, "notes_on_the_results": {"notes": ["By Löwdin's projections, Br2's p orbital along the axis of Vzz holds 1.08 electrons, and the two across it 1.98 each on average; Br4's p orbital along the axis of Vzz holds 1.19 electrons, and the two across it 1.97 each on average; Br5's p orbital along the axis of Vzz holds 1.63 electrons, and the two across it 1.90 each on average. These counts move charge from anions to cations, so they compare only between sites with like neighbours, and to about 0.03 electron. In our tests such counts followed large changes of a gradient, but not always those of about 10%.", "Where the asymmetry is near 1, Vzz's sign and axis say little.", "The remaining notes are on the crystal's structure and ground state.", "The crystal's relaxation moved far from the starting structure."]}, "run_times": {"this_property": ["r²SCAN+rVV10 single point with electric field gradients (8 atoms, 168 k-points): 11 s on 16 vCPUs (Intel Xeon).", "r²SCAN+rVV10 single point (8 atoms, 168 k-points): 19 s on 16 vCPUs (Intel Xeon).", "Together these used 8.0 vCPU-minutes."]}}